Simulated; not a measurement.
{"formula": "Y2CdGe2", "space_group": "P4/mbm", "property": "pair of antisites", "of": {"defect": "Cd and Ge on each other's sites", "charge": 0}, "method": {"name": "r²SCAN supercell, relaxed in a fixed cell", "program": "dft", "known_error": "It wasn't checked against measurement; in our tests larger cells changed it by up to 0.52 eV, and may change it by more where the two atoms aren't neighbours or leave their sites."}, "notes": ["Two nearby atoms of unlike elements, from among Cd, Ge and Y, were exchanged in a supercell of 60 atoms that repeats every 10.3 Å, and all atoms were relaxed in the fixed cell."], "values": {"energy_to_exchange_two_nearby_atoms_eV": 1.81}, "structure": {"cell": {"a": 7.296, "c": 4.198}, "sites": [["Y", "4g", 0.1789, 0.6789, 0], ["Cd", "2b", 0, 0, 0.5], ["Ge", "4h", 0.379, 0.879, 0.5]], "relaxed_in": "r²SCAN", "starting_structure": "a calculated one from the Materials Project"}, "ground_state": {"method": "r²SCAN", "program": "dft", "energy_above_hull_meV_per_atom": 0, "magnetic_order": "none"}, "notes_on_the_results": {"notes": ["The cheapest pair that stays exchanged is Cd–Ge (2.90 Å), whose exchange takes 1.81 eV.", "The mean distance to the atoms that were nearest to each site goes from 2.90 to 2.92 Å with Ge on Cd's site (1 Cd and 3 Ge, which end at 2.76 to 3.10 Å) and from 2.50 to 2.59 Å with Cd on Ge's site (1 Ge).", "A learned potential (PET-OMat) gave DFT its first guesses, and found no other low minimum by pushing the atoms around this pair, leaving aside any in which it goes back. Also relaxed: Cd–Y (3.41 Å), 0.63 eV higher. That comparison is only on the relaxation's coarser k-points. Ge–Y (3.06 Å) doesn't count, since on relaxing one of the two atoms goes back to its own site. A further pair was relaxed only with that potential, which puts Ge–Y (2.94 Å) higher, though it can misrank them."]}, "run_times": {"this_property": ["The learned potential PET-OMat, relaxations of a supercell with an antisite pair (60 atoms, 4 defect positions): 31 s on 16 vCPUs (Intel Xeon).", "r²SCAN relaxation in a fixed cell, 4 runs (60 atoms, 3×3×3 k-mesh): from 55 s (5 steps) to 14 min (21 steps) on 16 vCPUs, summing to 25 min.", "r²SCAN single point, 2 runs (10 atoms): 9 s (162 k-points) and 14 s (648 k-points) on 4 vCPUs.", "r²SCAN single point (60 atoms, 108 k-points): 3.5 min on 16 vCPUs (Intel Xeon).", "Together these used 7.7 vCPU-hours.", "Its runs, timed or not, include those on the perfect crystal."]}}